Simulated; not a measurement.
{"formula": "Cu2ZnGeTe4", "space_group": "I-42m", "property": "phonon-limited electrical resistivity", "method": {"name": "An attempt at harmonic phonons and their coupling to the electrons by linear response in r²SCAN, without spin–orbit coupling, and then at the Boltzmann equation, whose result our own script scales to the converged plasma energy", "program": "dft", "known_error": "In our tests, several metals that have been made had an imaginary phonon in PBEsol, and of the 48 that didn't, three had one in r²SCAN."}, "notes": ["The second relaxation and the linear response have no dispersion forces.", "The remaining notes are on the crystal's structure and ground state.", "r²SCAN+rVV10 puts Cu's and Ag's filled d levels too high, so such a compound's gap is typically 0.6 to 1.1 eV too narrow, and can close."], "caution": "Some of these results are doubtful; see the notes after them.", "structure": {"cell": {"a": 5.994, "c": 11.917}, "sites": [["Cu", "4d", 0, 0.5, 0.25], ["Zn", "2a", 0, 0, 0], ["Ge", "2b", 0, 0, 0.5], ["Te", "8i", 0.2487, 0.2487, 0.3674]], "relaxed_in": "r²SCAN+rVV10", "starting_structure": "a calculated one from the Materials Project"}, "values": {"resistivity_300K_microohm_cm": null}, "ground_state": {"method": "r²SCAN+rVV10", "program": "dft", "energy_above_hull_meV_per_atom": 14, "magnetic_order": "none"}, "notes_on_the_results": {"notes": ["No value is given. It is a semimetal or a poor metal, with a plasma energy of 0.5 eV in r²SCAN, whose few carriers depend too much on the functional and the mesh. There were 2 runs, in which the phonons' mesh, the k-points and the Fermi surface's mesh stood for supercells of the following widths. At 12, 36 and 96 Å, some phonons came out imaginary between the calculated wavevectors. At 17, 34 and 102 Å, the plasma energy was too low, and λ was 0.026.", "The run's numbers follow all the same. They may be far off.", "The DFT code relaxed the crystal again in r²SCAN, where its volume is 1.6% larger. Linear response gave its harmonic phonons and their coupling to the electrons, on a mesh that stands for a supercell 17 Å wide. The electrons' smearing of 0.4 eV, with which the phonons were calculated, can hide a weak charge-density wave. For the sums over the Fermi surface, the phonons and their coupling were interpolated onto a much denser mesh.", "By the Boltzmann equation, phonons give a perfect crystal 135 μΩ cm at 300 K, as the inverse of its mean conductivity. It is 127 in the plane of a and b, and 155 along c.", "Carriers, in r²SCAN: a plasma energy of 0.47 eV, 0.04 states per eV per atom at the Fermi level, and a root mean square speed of 0.24 × 10⁶ m/s. The plasma energy is a root mean square over directions. It is 0.478 in the plane of a and b, and 0.448 along c.", "Scattering: λ = 0.03, and λ_tr = 0.03 with each collision counted by how much it turns the current. Half of λ_tr comes from phonons under 9.5 meV. The lifetime, by Drude's formula, is 166 fs.", "In μΩ cm, the resistivity is 1207 λ_tr over the square of the plasma energy in eV, times 0.98 for how fully 300 K excites the phonons, and times 0.72 for the rest: the current favours the states that scatter least, and the bands change within kT of the Fermi level. With only the temperature and the phonons' excitation changed, as in Ziman's formula, it rises by 0.348% per K at 300 K, and falls to 27 μΩ cm at 77 K, where that formula errs high. Half of the resistivity at 77 K comes from phonons under 7.2 meV.", "The mean free path, weighted by the current, is 50.8 nm. A square wire 8 nm wide along c, the best of three directions at right angles, would have 551 μΩ cm, if its walls scatter every electron diffusely. Wires in other directions may differ: in our two tests on cubic metals, they gave up to 7% more in NiAl, and about twice as much in ReO₃.", "By Drude's formula, the resistivity is scaled from the plasma energy on the Fermi surface's mesh to the converged one. The mean free path isn't scaled, and its change with the mesh isn't given. With an eighth of the points on the mesh for the Fermi surface, the resistivity comes out 16% higher, and changes by up to 19% along single directions, and the wire's differs by 22%. That is usually mostly the coarser mesh's own error, and no error bar. The density of states on the mesh for the Fermi surface is 3% above the converged one, so λ is probably about as much too high. The figure that is given for the states at the Fermi level is the converged one, and not the mesh's. These numbers are from the run at 17, 34 and 102 Å. At q = (0.5, 0, 0.5) in the reciprocal axes of the cell that is given, where a distortion would double the primitive cell, the phonons are merely interpolated, so an instability there could be missed. The usual correction of the interpolated phonons, from the Fermi surface's mesh, couldn't be had, so they are interpolated plainly, which can put λ a fifth or more off."]}, "run_times": {"this_property": ["r²SCAN single point, 2 runs (8 atoms): 14 s (75 k-points) and 19 s (432 k-points) on 4 vCPUs (Intel Xeon).", "r²SCAN relaxation (8 atoms, 200 k-points, 5 steps): 13 s on 4 vCPUs (AMD EPYC 9R45).", "r²SCAN DFPT electron–phonon coupling with its ground state, Boltzmann resistivity and Eliashberg equations, stopped early after an imaginary phonon (8 atoms, 243 k-points, 9-point q-mesh): 49 min on 60 vCPUs (AMD EPYC).", "r²SCAN DFPT electron–phonon coupling with its ground state, Boltzmann resistivity and Eliashberg equations (8 atoms, 128 k-points, 16-point q-mesh, 3,456-point fine k- and q-mesh): 64 min on 60 vCPUs (AMD EPYC).", "Together these used 113 vCPU-hours."]}}